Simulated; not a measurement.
{"formula": "ZnCr2GeO6", "space_group": "R3", "property": "band gap and magnetic moments under pressure", "method": {"name": "r²SCAN+U (U = 1 eV on Cr), from cells of slightly less and more volume with the shape and atoms relaxed, at 0 K", "program": "dft", "known_error": "In our tests of r²SCAN on nine mostly stiff crystals without moments, the gap's dE/d ln V was on average 1.0 eV from the measured one and its dE/dP 7 meV per GPa, though a soft crystal's error per GPa can be many times that, and those tests say nothing of a magnet's slopes."}, "notes": ["The remaining notes are on the crystal's structure and ground state.", "In our tests on oxides, the gap in r²SCAN with a U missed measured ones by 0.5 eV on average, and was about as often too wide as too narrow.", "r²SCAN+U can choose the wrong magnetic order, or give one to a crystal that really has none."], "structure": {"cell": {"a": 5.007, "c": 13.548}, "sites": [["Zn", "3a", 0, 0, 0], ["Cr", "3a", 0, 0, 0.2141], ["Cr", "3a", 0, 0, 0.7197], ["Ge", "3a", 0, 0, 0.519], ["O", "9b", 0.0085, 0.3534, 0.791], ["O", "9b", 0.0512, 0.6827, 0.2836]], "relaxed_in": "r²SCAN+U (U = 1 eV on Cr)", "starting_structure": "a calculated one from the Alexandria database"}, "values": {"gap_slope_with_pressure_meV_per_GPa": 14.2, "gap_slope_with_log_volume_eV": -3.09, "least_direct_gap_slope_with_log_volume_eV": -3.14, "log_moment_slope_with_log_volume": 0.16, "hydrostatic_bulk_modulus_GPa": 217}, "ground_state": {"method": "r²SCAN+U", "program": "dft", "energy_above_hull_meV_per_atom": 66, "band_gap_eV": 2.8, "magnetic_order": "ferromagnetic"}, "notes_on_the_results": {"notes": ["With 2% less and more volume (steps of 0.02 in ln V), and the shape and atoms relaxed, in the same magnetic order, the pressure changes by +4.55 and −4.13 GPa, which is a bulk modulus of 217 GPa. Each 1% of volume changes a by 0.29% and c by 0.41%.", "The r²SCAN+U gap changes by +61 meV when squeezed and by −63 meV when stretched, so dE/d ln V is −3.09 eV and dE/dP is 14.2 meV per GPa.", "The least direct gap changes by +61 meV when squeezed and by −64 meV when stretched, so its dE/d ln V is −3.14 eV and its dE/dP is 14.5 meV per GPa.", "The integral of the spin density's size, which is 0.63 μB per atom, changes by −0.31% when squeezed and by +0.33% when stretched, so d ln m/d ln V is 0.16. The net moment doesn't change."]}, "run_times": {"this_property": ["r²SCAN+U relaxation in a fixed cell, 5 runs (10 atoms, 432 k-points, spin-polarised): from 15 s (3 steps) to 35 s (5 steps) on 16 vCPUs (AMD EPYC), summing to 1.9 min.", "r²SCAN+U single point with band energies, 3 runs (10 atoms, 432 k-points, bands at 43 k-points, spin-polarised): 11 to 13 s each on 16 vCPUs (AMD EPYC), summing to 36 s.", "Together these used 41 vCPU-minutes."]}}